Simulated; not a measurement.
{"formula": "Sr4AgZn", "space_group": "P4/mmm", "property": "electric field gradients and quadrupole couplings", "method": {"name": "r²SCAN", "program": "dft", "known_error": "In our tests on 74 crystals, 83 quadrupole couplings of various elements lay typically 10% from the measured ones, and within 25% four times in five, though small ones can be far off."}, "notes": ["The gradients are for atoms at rest. Vzz is the tensor's principal value of largest size. A coupling is the size of eQVzz/h, for the isotope's tabulated quadrupole moment Q (Stone, IAEA, INDC(NDS)-0833, 2021). A site's number counts its element's sites in the structure's order."], "caution": "Some of these results are doubtful; see the notes after them.", "structure": {"cell": {"a": 3.964, "c": 14.365}, "sites": [["Sr", "2g", 0, 0, 0.3701], ["Sr", "2h", 0.5, 0.5, 0.1318], ["Ag", "1a", 0, 0, 0], ["Zn", "1d", 0.5, 0.5, 0.5]], "relaxed_in": "r²SCAN", "starting_structure": "a calculated one from the Alexandria database"}, "values": {"sites": {"Sr1": {"Vzz_1e21_V_per_m2": 0.14, "asymmetry": 0.0, "isotope": "87Sr", "quadrupole_coupling_size_MHz": 1.03, "highest_NQR_line_MHz": 0.172}, "Sr2": {"Vzz_1e21_V_per_m2": -0.01}, "Ag": {"Vzz_1e21_V_per_m2": -1.19, "asymmetry": 0.0}, "Zn": {"Vzz_1e21_V_per_m2": 1.02, "asymmetry": 0.0, "Vzz_axis": "along c", "isotope": "67Zn", "quadrupole_coupling_size_MHz": 3.0, "highest_NQR_line_MHz": 0.899}}}, "ground_state": {"method": "r²SCAN", "program": "dft", "energy_above_hull_meV_per_atom": 25, "magnetic_order": "none"}, "notes_on_the_results": {"notes": ["At Zn, a coarser mesh of k-points changes the gradient by 22%.", "At Sr1, Sr2 and Ag, a coarser mesh of k-points may change the gradient by up to a quarter, or by 0.04 × 10²¹ V/m² where it is small.", "At Sr2 the asymmetry comes out as 0.00, and 87Sr's coupling and highest NQR line as 0.065 and 0.011 MHz. Only Vzz is given as a value, and it shows only that the gradient is near zero, since in a metal so small a one may be mostly the k-mesh's noise."]}, "run_times": {"this_property": ["r²SCAN single point with electric field gradients (6 atoms, 1,800 k-points): 10 s on 16 vCPUs (AMD EPYC).", "r²SCAN single point with electric field gradients (6 atoms, 768 k-points): 18 s on 4 vCPUs (AMD EPYC).", "Together these used 3.9 vCPU-minutes."]}}